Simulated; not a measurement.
{"series": "Crystals of Ti with 2 ligands bound by 1 O, 2 ligands bound by 2 O", "what_changes": "the ligands, or the crystal's form", "about": "These values are gathered from the members' own records, and the series may have further members that aren't given here. A pair of members is compared in the methods that have both. The methods disagree on it if two put it in opposite orders, each by more than any stated margin, and it's otherwise too close to tell if one is within that margin. Signs are counted likewise. A percentage is null where the mean size is within the margin. Agreement between methods doesn't show that they're right.", "quantities": [{"quantity": "the static energy of sublimation, in kJ/mol", "methods_and_checks": ["Plane-wave PAW DFT in VASP 6.6.1, at 520 eV, without spin–orbit coupling. rev-vdW-DF2 relaxed the crystal, with its cell and in its starting symmetry unless a mode at Γ proved clearly unstable, and the free molecule. r²SCAN-D4, r²SCAN+rVV10 and, in all but the dearest crystals, PBE0-D4 are single points on those structures. The compound is taken to stay this crystal and to evaporate whole: melting, other crystal forms, the loss of a ligand and decomposition weren't calculated, so a value doesn't show that it can be sublimed. In a check against measurements, rev-vdW-DF2 met our marks for enthalpies and temperatures, but missed our mark for changes between like compounds. They're mostly halides, carbonyls, cyclopentadienyls and β-diketonates, with no amide or alkoxide. Some vibrations, single points and gases' shapes were redone after its first scores. On 69 measured crystals the enthalpy's mean error was 13% in rev-vdW-DF2, 13% in r²SCAN-D4, 19% in r²SCAN+rVV10 and 11% in PBE0-D4, with biases of +8%, +3%, +17% and +3%. Part of that is the measurements', as two of one compound differ by 13% on average, in the 39 that have several. In rev-vdW-DF2 the change between 92 like pairs was off by 14 kJ/mol (81% of its mean size), with the right sign in 40 of the 53 changes of 10 kJ/mol or more. On 29, the kelvins at which a measured pressure is reached were off by 8%, 12%, 8% and 12%, in that order of methods, and the pressures by a mean 1.0, 1.6, 1.0 and 1.7 powers of ten. For the 16 metal-organics, hypothetical packings included, log10 of the calculated pressure over the measured one averaged +1.2, +1.9, +0.1 and +2.4, and 9 M(acac)3's entropies of sublimation were 12 to 20% too high, which r²SCAN+rVV10's high enthalpies offset. Hypothetical packings were off by 24% in 25 enthalpies and 15% in 6 temperatures, in rev-vdW-DF2. The worst temperature, ZrBr4's, was off by -44%."], "members": [{"member": "Ti(mmp)2(OtBu)2 (mmp is COCC(C)(C)[O-]; OtBu is CC(C)(C)[O-]) in P2_12_12_1, hypothetical, packed as its analogue in COD 7204314", "rev-vdW-DF2": 122.5, "r²SCAN-D4": 106.6, "r²SCAN+rVV10": 125.5, "PBE0-D4": 103.5}, {"member": "Ti(C6H10NO2)2(OtBu)2 (C6H10NO2 is CC([O-])=CC(=O)N(C)C; OtBu is CC(C)(C)[O-]) in C2/c, COD 4072500", "rev-vdW-DF2": 155.0, "r²SCAN-D4": 140.0, "r²SCAN+rVV10": 162.5, "PBE0-D4": 130.8}, {"member": "Ti(C8H14NO2)2(OiPr)2 (C8H14NO2 is CCN(CC)C(=O)C=C(C)[O-]; OiPr is CC(C)[O-]) in P2_1/c, hypothetical, packed as its analogue in COD 7204672", "rev-vdW-DF2": 172.4, "r²SCAN-D4": 156.4, "r²SCAN+rVV10": 183.7, "PBE0-D4": 143.1}, {"member": "Ti(C8H13O3)2(OiPr)2 (C8H13O3 is CC([O-])=CC(=O)OC(C)(C)C; OiPr is CC(C)[O-]) in C2/c, hypothetical, packed as its analogue in COD 7204673", "rev-vdW-DF2": 129.8, "r²SCAN-D4": 109.7, "r²SCAN+rVV10": 131.0, "PBE0-D4": 108.9}, {"member": "Ti(C9H19O4Si2)2(OSiMe3)2 (C9H19O4Si2 is C[Si](C)(C)OC(=O)C=C([O-])O[Si](C)(C)C; OSiMe3 is C[Si](C)(C)[O-]) in C2/c, hypothetical, packed as its analogue in COD 7000244", "rev-vdW-DF2": 135.5, "r²SCAN-D4": 121.1, "r²SCAN+rVV10": 135.1, "PBE0-D4": 126.9}], "agreement": {"margin": 2.0, "all methods": {"on_each_member's_sign": {"agree": 5, "disagree": 0}, "on_each_pair's_order": {"agree": 10, "disagree": 0}}, "r²SCAN-D4 against rev-vdW-DF2": {"on_each_member's_sign": {"agree": 5, "disagree": 0}, "on_each_pair's_order": {"agree": 10, "disagree": 0}, "mean_difference": -16.3, "mean_absolute_difference_as_percent_of_the_mean_size": 11.4, "mean_absolute_difference_in_changes_between_members_as_percent_of_their_mean_size": 9.9}, "r²SCAN+rVV10 against rev-vdW-DF2": {"on_each_member's_sign": {"agree": 5, "disagree": 0}, "on_each_pair's_order": {"agree": 10, "disagree": 0}, "mean_difference": 4.52, "mean_absolute_difference_as_percent_of_the_mean_size": 3.3, "mean_absolute_difference_in_changes_between_members_as_percent_of_their_mean_size": 23.8}, "PBE0-D4 against rev-vdW-DF2": {"on_each_member's_sign": {"agree": 5, "disagree": 0}, "on_each_pair's_order": {"agree": 10, "disagree": 0}, "mean_difference": -20.4, "mean_absolute_difference_as_percent_of_the_mean_size": 14.3, "mean_absolute_difference_in_changes_between_members_as_percent_of_their_mean_size": 37.3}}}, {"quantity": "the temperature at which the crystal's vapour pressure is 133 Pa, in K", "methods_and_checks": ["Plane-wave PAW DFT in VASP 6.6.1, at 520 eV, without spin–orbit coupling. rev-vdW-DF2 relaxed the crystal, with its cell and in its starting symmetry unless a mode at Γ proved clearly unstable, and the free molecule. r²SCAN-D4, r²SCAN+rVV10 and, in all but the dearest crystals, PBE0-D4 are single points on those structures. The compound is taken to stay this crystal and to evaporate whole: melting, other crystal forms, the loss of a ligand and decomposition weren't calculated, so a value doesn't show that it can be sublimed. Every method shares rev-vdW-DF2's harmonic vibrations. The crystal has no thermal expansion or disorder, which overstates the entropy of sublimation and the pressure. The gas is ideal, with one conformer and any mirror image. Above its melting point the real pressure is the liquid's, which is lower. In a check against measurements, rev-vdW-DF2 met our marks for enthalpies and temperatures, but missed our mark for changes between like compounds. They're mostly halides, carbonyls, cyclopentadienyls and β-diketonates, with no amide or alkoxide. Some vibrations, single points and gases' shapes were redone after its first scores. On 69 measured crystals the enthalpy's mean error was 13% in rev-vdW-DF2, 13% in r²SCAN-D4, 19% in r²SCAN+rVV10 and 11% in PBE0-D4, with biases of +8%, +3%, +17% and +3%. Part of that is the measurements', as two of one compound differ by 13% on average, in the 39 that have several. In rev-vdW-DF2 the change between 92 like pairs was off by 14 kJ/mol (81% of its mean size), with the right sign in 40 of the 53 changes of 10 kJ/mol or more. On 29, the kelvins at which a measured pressure is reached were off by 8%, 12%, 8% and 12%, in that order of methods, and the pressures by a mean 1.0, 1.6, 1.0 and 1.7 powers of ten. For the 16 metal-organics, hypothetical packings included, log10 of the calculated pressure over the measured one averaged +1.2, +1.9, +0.1 and +2.4, and 9 M(acac)3's entropies of sublimation were 12 to 20% too high, which r²SCAN+rVV10's high enthalpies offset. Hypothetical packings were off by 24% in 25 enthalpies and 15% in 6 temperatures, in rev-vdW-DF2. The worst temperature, ZrBr4's, was off by -44%."], "members": [{"member": "Ti(C6H10NO2)2(OtBu)2 (C6H10NO2 is CC([O-])=CC(=O)N(C)C; OtBu is CC(C)(C)[O-]) in C2/c, COD 4072500", "rev-vdW-DF2": 429.0, "r²SCAN-D4": 385.0, "r²SCAN+rVV10": 450.0, "PBE0-D4": 359.0}, {"member": "Ti(C9H19O4Si2)2(OSiMe3)2 (C9H19O4Si2 is C[Si](C)(C)OC(=O)C=C([O-])O[Si](C)(C)C; OSiMe3 is C[Si](C)(C)[O-]) in C2/c, hypothetical, packed as its analogue in COD 7000244", "rev-vdW-DF2": 387.0, "r²SCAN-D4": 344.0, "r²SCAN+rVV10": 386.0, "PBE0-D4": 361.0}], "agreement": {"margin": 5.0, "all methods": {"on_each_member's_sign": {"agree": 2, "disagree": 0}, "on_each_pair's_order": {"agree": 0, "disagree": 0, "too_close_to_tell": 1}}, "r²SCAN-D4 against rev-vdW-DF2": {"on_each_member's_sign": {"agree": 2, "disagree": 0}, "on_each_pair's_order": {"agree": 1, "disagree": 0}, "mean_difference": -43.5, "mean_absolute_difference_as_percent_of_the_mean_size": 10.7, "mean_absolute_difference_in_changes_between_members_as_percent_of_their_mean_size": 2.4}, "r²SCAN+rVV10 against rev-vdW-DF2": {"on_each_member's_sign": {"agree": 2, "disagree": 0}, "on_each_pair's_order": {"agree": 1, "disagree": 0}, "mean_difference": 10.0, "mean_absolute_difference_as_percent_of_the_mean_size": 2.7, "mean_absolute_difference_in_changes_between_members_as_percent_of_their_mean_size": 52.4}, "PBE0-D4 against rev-vdW-DF2": {"on_each_member's_sign": {"agree": 2, "disagree": 0}, "on_each_pair's_order": {"agree": 0, "disagree": 0, "too_close_to_tell": 1}, "mean_difference": -48.0, "mean_absolute_difference_as_percent_of_the_mean_size": 11.8, "mean_absolute_difference_in_changes_between_members_as_percent_of_their_mean_size": 104.8}}}]}